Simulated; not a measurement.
{"formula": "La4BiSe3", "space_group": "Pmmm", "property": "Bader charges", "method": {"name": "r²SCAN+rVV10, with Bader's analysis of the density", "program": "our DFT code", "known_error": "In our tests on over 100 crystals, our DFT code's and VASP's mean charges of an element differed by 0.01 e in the median, and by about 0.3 e at most, in perchlorates, where our DFT code's match a calculation with all the electrons."}, "notes": ["Sites are numbered by element in the order of the structure's list, and are given only where an element's atoms differ by 0.05 e or more.", "A Bader charge is not an oxidation state: in a salt it's usually smaller, and in an alloy it also counts how the atoms share the space.", "Our own script averages the atoms' charges, and gives any maximum of the density on a bond between two like atoms of a non-metal or metalloid to those atoms.", "Electrons between the atoms, as in an electride, count as an atom's unless the density has a maximum there.", "The values leave out spin–orbit coupling."], "values": {"mean_charges_e": {"La": 1.54, "Bi": -1.62, "Se": -1.52}, "charges_of_unlike_sites_e": {"Se1": -1.55, "Se2": -1.5}, "mean_basin_volumes_Å3": {"La": 24.1, "Bi": 42.8, "Se": 34.2}}, "structure": {"cell": {"a": 4.399, "b": 6.237, "c": 8.813}, "sites": [["La", "1a", 0, 0, 0], ["La", "1c", 0, 0, 0.5], ["La", "2t", 0.5, 0.5, 0.2661], ["Bi", "1e", 0, 0.5, 0], ["Se", "1g", 0, 0.5, 0.5], ["Se", "2s", 0.5, 0, 0.2515]], "relaxed_in": "r²SCAN+rVV10", "starting_structure": "a calculated one from the Alexandria database"}, "ground_state": {"method": "r²SCAN+rVV10", "program": "our DFT code", "energy_above_hull_meV_per_atom": 36, "magnetic_order": "none"}, "run_times": {"this_property": ["Our DFT code, r²SCAN+rVV10 single point with Bader charges (8 atoms, 360 k-points): 41 s on 4 vCPUs (AMD EPYC)."]}}